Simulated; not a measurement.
{"material": "I4/m Nb₂₁S₈(110) on Fm-3m Pd(111)", "family": "joints between two conductors", "design": {"substrate": "Pd", "film": "Nb21S8", "fit": 1}, "method": "One abrupt interface between two stoichiometric slabs in vacuum, at 0 K, with the film strained to the substrate. Indices are on the axes of each space group's standard setting. Each crystal was relaxed beforehand in r²SCAN+rVV10 in VASP. The learned potential PET-MAD ranked its faces and endings, and with D3 chose the arrangement, and but for magnetic metals and some other magnets set the film's thinning and inner displacements and each slab's far face, which DFT holds as they are. r²SCAN+rVV10 in our DFT code (PAW, 480 eV, dipole correction) relaxed up to 6 Å on each side of the interface, and the same atoms of each slab alone, for up to three pairs of endings. The values are those of the pair with the highest work of separation less the cost of its two cuts, which is the potential's less what the bare slabs gain in DFT.", "check_against_measurements": {"summary": "The works were compared with published values for 30 pairs. The 6 pairs of solid elements, whose values rest on estimated surface energies, were 0.27 J/m² off (root mean square), but the 24 of a metal on a carbide, nitride or boride, mostly measured as liquid drops and then raised by 28% (the median by which the solid metals' calculated surface energies exceed their liquids' measured surface tensions), were 1.3 J/m² too high on average, and their differences hardly beat predicting none (1.15 against 1.26 J/m²). The work functions of 41 faces, nearly all of elements, were 0.31 eV off, and 0.11 eV too low on average. Works between other compounds, and the distance, are unchecked. About a fifth of the library was added after this comparison: most of its magnets, ordered alloys and semimetals, every crystal of over 24 atoms, and those with Pr, Nd or a noble gas.", "properties": {"work of separation": {"bar": "missed, with an error in a change of 1.18 J/m², against a bar of 0.45 and 1.44 for predicting no change", "least_change_taken_as_resolved": "1.45 J/m²"}, "contact potential": {"bar": "missed, with an error in a change of 0.41 eV, against a bar of 0.30 and 0.82 for predicting no change", "least_change_taken_as_resolved": "0.45 eV"}}}, "warnings": ["Only those faces of Nb₂₁S₈ that have small cells were tried, so it may have one of lower energy.", "Nothing tests how far the two crystals would react in time, or whether this interface could be grown. Other faces, endings or oxygen contents can give very different values."], "substrate": {"formula": "Pd", "space_group": "Fm-3m", "lattice_lengths_A": [3.897, 3.897, 3.897], "face": "(111)", "cells_in_the_ending": 1, "outer_planes_before_relaxing": "Pd, Pd at 2.3 Å", "bare_work_function_eV": 5.33}, "film": {"formula": "Nb21S8", "space_group": "I4/m", "lattice_lengths_A": [16.8, 16.8, 3.359], "face": "(110)", "cells_in_the_ending": 1, "outer_planes_before_relaxing": "Nb, Nb at 0.5 Å, Nb₂ at 1.4 Å, NbS at 2.0 Å", "on_the_relaxed_bare_face": "each element's outermost atom lies at a depth of 0.0 Å for Nb and 1.4 Å for S", "note": "The lattice lengths are the unstrained crystal's, and the bare levels the strained film's.", "bare_work_function_eV": 3.56}, "fit": "3 cells of Nb₂₁S₈(110) on 18 of Pd(111), with [001] along [3-41], in 118.4 Å² and 195 atoms; the film is strained by +0.4% and −1.6% in the plane and +0.6% along its normal", "values": {"work_of_separation_J_per_m2": 4.68, "shortest_distance_across_A": 2.38, "contact_potential_eV": -1.77}, "standard_errors": {}, "definitions": {"work_of_separation_J_per_m2": "The energy to part the interface into two relaxed slabs, with the film still strained.", "shortest_distance_across_A": "The shortest distance between an atom of the substrate and one of the film.", "contact_potential_eV": "The film's work function less the substrate's, on the bare faces that join."}, "search": ["the learned potential PET-MAD, with D3's dispersion, relaxed 32 placings of 2 pairs of endings, and has a work of separation of 4.89 J/m² for this one", "Nb₂₁S₈ ends, before relaxing and in one cell of its face, in Nb, Nb at 0.5 Å, Nb₂ at 1.4 Å, NbS at 2.0 Å"], "other_endings": [], "bonding": "shortest distance across 2.38 Å (Nb–Pd, the film's atom first); contacts within 1.17 times their covalent radii and 0.7 Å of both atoms' shortest: Nb–Pd 38.9 per nm² at 2.38–3.18 Å", "structure": {"cell_A": [[-2.756, 9.546, 0.0], [-11.023, -4.773, 0.0], [0.0, 0.0, 38.4]], "symbols": "Pd Pd Pd Pd Pd Pd Pd Pd Pd Pd Pd Pd Pd Pd Pd Pd Pd Pd Pd Pd Pd Pd Pd Pd Pd Pd Pd Pd Pd Pd Pd Pd Pd Pd Pd Pd Pd Pd Pd Pd Pd Pd Pd Pd Pd Pd Pd Pd Pd Pd Pd Pd Pd Pd Pd Pd Pd Pd Pd Pd Pd Pd Pd Pd Pd Pd Pd Pd Pd Pd Pd Pd Pd Pd Pd Pd Pd Pd Pd Pd Pd Pd Pd Pd Pd Pd Pd Pd Pd Pd Pd Pd Pd Pd Pd Pd Pd Pd Pd Pd Pd Pd Pd Pd Pd Pd Pd Pd S Nb Nb S Nb S Nb Nb Nb S Nb S Nb Nb S Nb Nb Nb Nb S Nb Nb Nb Nb S Nb Nb Nb Nb S Nb Nb S Nb S Nb Nb Nb S Nb S Nb Nb S Nb Nb Nb Nb S Nb Nb Nb Nb S Nb Nb Nb Nb S Nb Nb S Nb S Nb Nb Nb S Nb S Nb Nb S Nb Nb Nb Nb S Nb Nb Nb Nb S Nb Nb Nb Nb", "substrate_atoms": 108, "positions_from_the_learned_potential_A": [[-8.26, -1.59, 7.17], [-9.64, -0.8, 9.42], [-11.02, 0.0, 11.65], [-8.3, -1.6, 13.89], [-9.7, -0.79, 16.19], [-9.87, -2.24, 18.51], [-9.64, 0.8, 7.17], [-11.02, 1.59, 9.42], [-12.4, 2.39, 11.65], [-9.65, 0.78, 13.9], [-11.01, 1.58, 16.23], [-11.17, 0.07, 18.68], [-11.02, 3.18, 7.17], [-12.4, 3.97, 9.42], [0.0, 0.0, 11.65], [-11.0, 3.17, 13.93], [-12.39, 3.97, 16.24], [-12.19, 2.57, 18.63], [-5.51, -1.59, 7.17], [-6.89, -0.8, 9.42], [-8.27, 0.0, 11.65], [-5.52, -1.6, 13.88], [-6.87, -0.8, 16.09], [-6.76, -2.3, 18.44], [-6.89, 0.8, 7.17], [-8.27, 1.59, 9.42], [-9.65, 2.39, 11.65], [-6.92, 0.79, 13.86], [-8.27, 1.6, 16.13], [-8.2, -0.04, 18.33], [-8.26, 3.18, 7.17], [-9.64, 3.97, 9.42], [-11.02, 4.77, 11.65], [-8.28, 3.19, 13.9], [-9.65, 4.03, 16.19], [-9.53, 2.33, 18.36], [-9.64, 5.57, 7.17], [-8.27, -3.19, 9.42], [-9.65, -2.39, 11.65], [-9.66, 5.58, 13.91], [-8.29, -3.12, 16.16], [-11.04, 4.98, 18.41], [-4.13, 0.8, 7.17], [-5.51, 1.59, 9.42], [-6.89, 2.39, 11.65], [-4.17, 0.8, 13.82], [-5.59, 1.6, 16.07], [-5.54, 0.08, 18.49], [-5.51, 3.18, 7.17], [-6.89, 3.97, 9.42], [-8.27, 4.77, 11.65], [-5.52, 3.21, 13.88], [-6.94, 3.98, 16.19], [-6.86, 2.46, 18.75], [-6.89, 5.57, 7.17], [-8.27, 6.36, 9.42], [-6.89, -2.39, 11.65], [-6.89, 5.57, 13.9], [-8.24, 6.37, 16.17], [-8.29, 4.88, 18.65], [-1.38, 0.8, 7.17], [-2.75, 1.59, 9.42], [-4.13, 2.39, 11.65], [-1.34, 0.8, 13.81], [-2.72, 1.68, 15.85], [-2.25, 0.26, 17.91], [-2.75, 3.18, 7.17], [-4.13, 3.97, 9.42], [-5.51, 4.77, 11.65], [-2.75, 3.26, 13.83], [-4.12, 4.04, 16.09], [-4.05, 2.23, 18.04], [-4.13, 5.57, 7.17], [-5.51, 6.36, 9.42], [-6.89, 7.16, 11.65], [-4.12, 5.61, 13.88], [-5.48, 6.4, 16.11], [-5.54, 4.8, 18.29], [-5.51, 7.95, 7.17], [-4.13, -0.8, 9.42], [-5.51, 0.0, 11.65], [-5.53, 7.95, 13.83], [-4.1, -0.72, 16.08], [-6.79, 7.4, 18.34], [-9.64, -3.98, 7.17], [-11.02, -3.19, 9.42], [-1.38, 2.39, 11.65], [-9.65, -3.99, 13.94], [-11.07, -3.24, 16.32], [-10.91, -4.64, 19.08], [-11.02, -1.59, 7.17], [-1.38, 3.97, 9.42], [-2.76, 4.77, 11.65], [-11.04, -1.61, 13.97], [-1.4, 3.93, 16.41], [-1.63, 2.54, 19.38], [-12.4, 0.8, 7.17], [-2.75, 6.36, 9.42], [-4.13, 7.16, 11.65], [-12.36, 0.77, 13.95], [-2.66, 6.29, 16.23], [-2.78, 5.23, 19.25], [-2.75, 7.95, 7.17], [-4.13, 8.75, 9.42], [-2.76, -0.0, 11.65], [-2.67, 7.91, 13.84], [-4.03, 8.67, 15.87], [-3.86, 7.45, 18.26], [-11.61, 1.47, 31.23], [-8.45, 4.03, 30.82], [-1.91, 4.14, 30.66], [-6.22, 2.94, 30.41], [-10.85, 3.41, 29.75], [-3.92, 5.29, 29.73], [-8.07, 2.45, 28.73], [-12.58, 1.19, 28.79], [-6.03, 4.72, 28.6], [-10.28, 1.85, 27.84], [-3.2, 3.77, 27.75], [-8.15, 4.14, 26.81], [-12.05, 3.06, 26.49], [-6.01, 3.02, 26.3], [-2.4, 5.71, 26.34], [-9.18, 2.16, 25.63], [-4.51, 5.14, 25.25], [-7.65, 4.28, 24.26], [-12.49, 1.23, 24.08], [-2.82, 3.88, 23.77], [-10.78, 3.44, 23.58], [-5.33, 3.18, 23.11], [-8.38, 2.37, 22.37], [-3.78, 5.33, 22.06], [-10.97, 1.73, 21.82], [-12.16, -0.4, 21.3], [-6.96, 4.39, 20.97], [-10.04, 3.68, 20.45], [-4.37, 3.38, 20.14], [-10.69, -1.71, 31.23], [-7.53, 0.84, 30.82], [-0.99, 0.96, 30.66], [-5.3, -0.25, 30.41], [-9.93, 0.23, 29.75], [-3.0, 2.11, 29.73], [-7.15, -0.73, 28.73], [-11.66, -1.99, 28.79], [-5.11, 1.53, 28.6], [-9.36, -1.33, 27.84], [-2.29, 0.59, 27.75], [-7.23, 0.96, 26.81], [-11.13, -0.13, 26.49], [-5.09, -0.17, 26.3], [-1.48, 2.53, 26.34], [-8.26, -1.03, 25.63], [-3.59, 1.96, 25.24], [-6.73, 1.09, 24.26], [-11.54, -1.94, 24.09], [-1.9, 0.71, 23.75], [-9.87, 0.27, 23.57], [-4.41, -0.01, 23.08], [-7.47, -0.8, 22.35], [-2.89, 2.13, 22.06], [-9.97, -1.5, 21.81], [-11.3, -3.59, 21.39], [-6.02, 1.22, 20.99], [-9.24, 0.52, 20.47], [-3.43, 0.24, 20.03], [-12.53, 4.65, 31.23], [-6.61, -2.34, 30.82], [-2.83, 7.32, 30.66], [-7.13, 6.12, 30.41], [-9.01, -2.95, 29.75], [-4.84, 8.47, 29.73], [-8.99, 5.63, 28.73], [-13.5, 4.37, 28.79], [-4.19, -1.65, 28.6], [-11.19, 5.03, 27.84], [-4.12, 6.95, 27.75], [-6.31, -2.23, 26.81], [-10.21, -3.31, 26.49], [-6.92, 6.2, 26.3], [-3.32, 8.9, 26.34], [-10.1, 5.34, 25.63], [-5.43, 8.33, 25.23], [-5.81, -2.09, 24.25], [-13.4, 4.4, 24.07], [-3.76, 7.06, 23.77], [-8.93, -2.93, 23.58], [-6.26, 6.36, 23.08], [-9.29, 5.56, 22.35], [-4.74, 8.5, 22.04], [-11.84, 4.85, 21.82], [-13.16, 2.78, 21.09], [-5.23, -1.92, 20.85], [-8.23, -2.74, 20.43], [-5.25, 6.56, 20.13]], "relaxed_positions_A": [[-8.26, -1.59, 7.17], [-9.64, -0.8, 9.42], [-11.02, 0.0, 11.65], [-8.31, -1.56, 13.88], [-9.74, -0.78, 16.16], [-9.72, -2.15, 18.57], [-9.64, 0.8, 7.17], [-11.02, 1.59, 9.42], [-12.4, 2.39, 11.65], [-9.67, 0.79, 13.87], [-11.07, 1.57, 16.18], [-11.15, 0.1, 18.71], [-11.02, 3.18, 7.17], [-12.4, 3.97, 9.42], [0.0, 0.0, 11.65], [-11.0, 3.19, 13.92], [-12.38, 4.01, 16.27], [-12.22, 2.58, 18.68], [-5.51, -1.59, 7.17], [-6.89, -0.8, 9.42], [-8.27, 0.0, 11.65], [-5.52, -1.58, 13.9], [-6.86, -0.75, 16.08], [-6.83, -2.08, 18.45], [-6.89, 0.8, 7.17], [-8.27, 1.59, 9.42], [-9.65, 2.39, 11.65], [-6.9, 0.82, 13.85], [-8.29, 1.67, 16.03], [-8.25, 0.14, 18.17], [-8.26, 3.18, 7.17], [-9.64, 3.97, 9.42], [-11.02, 4.77, 11.65], [-8.28, 3.24, 13.85], [-9.64, 4.08, 16.13], [-9.64, 2.4, 18.22], [-9.64, 5.57, 7.17], [-8.27, -3.19, 9.42], [-9.65, -2.39, 11.65], [-9.65, 5.63, 13.92], [-8.29, -3.07, 16.18], [-10.92, 4.95, 18.39], [-4.13, 0.8, 7.17], [-5.51, 1.59, 9.42], [-6.89, 2.39, 11.65], [-4.17, 0.81, 13.82], [-5.6, 1.64, 16.11], [-5.61, 0.3, 18.61], [-5.51, 3.18, 7.17], [-6.89, 3.97, 9.42], [-8.27, 4.77, 11.65], [-5.52, 3.23, 13.88], [-6.97, 4.01, 16.13], [-7.31, 2.47, 19.47], [-6.89, 5.57, 7.17], [-8.27, 6.36, 9.42], [-6.89, -2.39, 11.65], [-6.89, 5.62, 13.94], [-8.25, 6.41, 16.3], [-8.32, 5.29, 19.31], [-1.38, 0.8, 7.17], [-2.75, 1.59, 9.42], [-4.13, 2.39, 11.65], [-1.32, 0.78, 13.83], [-2.74, 1.71, 15.81], [-2.18, 0.36, 17.88], [-2.75, 3.18, 7.17], [-4.13, 3.97, 9.42], [-5.51, 4.77, 11.65], [-2.77, 3.29, 13.82], [-4.16, 4.08, 16.11], [-3.98, 2.3, 18.03], [-4.13, 5.57, 7.17], [-5.51, 6.36, 9.42], [-6.89, 7.16, 11.65], [-4.14, 5.66, 13.94], [-5.5, 6.41, 16.29], [-5.79, 4.54, 18.37], [-5.51, 7.95, 7.17], [-4.13, -0.8, 9.42], [-5.51, 0.0, 11.65], [-5.53, 7.97, 13.87], [-4.1, -0.68, 16.11], [-6.84, 7.56, 18.41], [-9.64, -3.98, 7.17], [-11.02, -3.19, 9.42], [-1.38, 2.39, 11.65], [-9.65, -3.97, 13.97], [-11.06, -3.2, 16.39], [-10.79, -4.56, 19.04], [-11.02, -1.59, 7.17], [-1.38, 3.97, 9.42], [-2.76, 4.77, 11.65], [-11.08, -1.6, 14.0], [-1.47, 3.93, 16.56], [-1.54, 2.55, 19.38], [-12.4, 0.8, 7.17], [-2.75, 6.36, 9.42], [-4.13, 7.16, 11.65], [-12.4, 0.77, 13.99], [-2.7, 6.32, 16.38], [-2.82, 5.17, 19.25], [-2.75, 7.95, 7.17], [-4.13, 8.75, 9.42], [-2.76, 0.0, 11.65], [-2.66, 7.91, 13.86], [-4.01, 8.64, 15.91], [-3.88, 7.57, 18.44], [-11.5, 1.36, 31.28], [-8.33, 3.91, 30.87], [-1.8, 4.03, 30.71], [-6.1, 2.83, 30.46], [-10.73, 3.3, 29.8], [-3.81, 5.18, 29.77], [-7.95, 2.34, 28.78], [-12.46, 1.08, 28.84], [-5.91, 4.61, 28.65], [-10.16, 1.74, 27.89], [-3.09, 3.66, 27.8], [-8.03, 4.03, 26.86], [-11.93, 2.95, 26.54], [-5.89, 2.9, 26.35], [-2.29, 5.6, 26.39], [-9.07, 2.05, 25.68], [-4.4, 5.04, 25.28], [-7.54, 4.17, 24.32], [-12.38, 1.12, 24.12], [-2.72, 3.77, 23.81], [-10.64, 3.31, 23.62], [-5.18, 3.08, 23.2], [-8.24, 2.25, 22.38], [-3.65, 5.23, 22.05], [-10.79, 1.58, 21.86], [-12.07, -0.47, 21.28], [-6.79, 4.36, 21.28], [-9.99, 3.5, 20.42], [-4.38, 3.26, 20.17], [-10.58, -1.82, 31.28], [-7.41, 0.73, 30.87], [-0.88, 0.85, 30.71], [-5.18, -0.36, 30.46], [-9.81, 0.12, 29.8], [-2.89, 2.0, 29.77], [-7.04, -0.84, 28.78], [-11.54, -2.1, 28.84], [-4.99, 1.42, 28.65], [-9.24, -1.44, 27.89], [-2.17, 0.48, 27.8], [-7.12, 0.85, 26.86], [-11.01, -0.24, 26.54], [-4.97, -0.28, 26.35], [-1.37, 2.42, 26.39], [-8.15, -1.14, 25.68], [-3.47, 1.84, 25.26], [-6.61, 0.98, 24.32], [-11.44, -2.06, 24.13], [-1.79, 0.59, 23.77], [-9.74, 0.16, 23.63], [-4.27, -0.11, 23.13], [-7.33, -0.92, 22.39], [-2.74, 2.04, 22.05], [-9.85, -1.62, 21.9], [-11.15, -3.69, 21.35], [-5.85, 1.12, 21.19], [-9.13, 0.3, 20.43], [-3.36, 0.17, 19.98], [-12.42, 4.54, 31.28], [-6.5, -2.45, 30.87], [-2.72, 7.21, 30.71], [-7.02, 6.01, 30.46], [-8.89, -3.06, 29.8], [-4.73, 8.36, 29.77], [-8.87, 5.52, 28.78], [-13.38, 4.26, 28.84], [-4.07, -1.76, 28.65], [-11.08, 4.92, 27.89], [-4.01, 6.84, 27.8], [-6.2, -2.34, 26.86], [-10.09, -3.42, 26.54], [-6.81, 6.09, 26.35], [-3.21, 8.79, 26.39], [-9.99, 5.23, 25.68], [-5.31, 8.22, 25.23], [-5.69, -2.19, 24.3], [-13.29, 4.29, 24.11], [-3.65, 6.97, 23.78], [-8.81, -3.06, 23.63], [-6.12, 6.29, 23.14], [-9.15, 5.43, 22.38], [-4.58, 8.41, 21.96], [-11.71, 4.72, 21.88], [-12.98, 2.62, 21.15], [-5.05, -2.01, 21.01], [-8.1, -2.89, 20.47], [-5.26, 6.38, 20.04]], "largest_force_eV_per_A": 0.039}, "run_times": ["structure search with the learned potential PET-MAD and D3 (195 atoms): 423 s on 16 vCPUs (AMD EPYC).", "r²SCAN+rVV10 relaxation of a slab in our DFT code, 3 runs (87 to 195 atoms): 79 to 1,797 s each on 16 vCPUs (AMD EPYC).", "r²SCAN+rVV10 single point of a slab in our DFT code (195 atoms): 650 s on 60 vCPUs (Intel Xeon).", "r²SCAN+rVV10 single point of a slab in our DFT code, 2 runs (87 to 108 atoms): 152 to 316 s each on 16 vCPUs (AMD EPYC)."]}